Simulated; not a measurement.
{"formula": "AlP", "space_group": "F-43m", "property": "a dopant's or impurity's charge states, levels and formation energy", "of": {"defect": "Co on Al's site"}, "series": ["Guests on Al's site in AlP (F-43m)", "Co on Al's site in different crystals"], "results": {"r²SCAN": {"method": {"name": "r²SCAN supercell at one k-point, searched from several starting structures in PBEsol, corrected for its size, and set against HSE06's band edges, with the energies of the states that are stable or nearly so from a larger supercell of 128 atoms", "program": "VASP 6.6.1 for the supercells and the alignment of the band edges, and our DFT code for the host's permittivities, gap in HSE06 and competing phases, with our own scripts for the search, the relaxations and the size correction", "known_error": "As it's run here, against 45 measured levels of 3d metals on a site (19 in Si or Ge), this method was 0.21 eV off on average, or 17% of the gap (101% at worst), and mostly too high, where guessing mid-gap is 24% off. Any that it didn't find in the gap (8) count as at its edge. That missed our pass mark, since it often mistook the change from one guest to another. As it's run here, 30 levels of 3d metals were 0.19 eV from measured ones on average, or 22% of their mean depth, and mostly too high. Any that it didn't find in the gap (1) count as at its edge. The tests of the method as it's run here weren't blind: the calculation, and our rules for which values count, were refined after results on those cases had been seen, though nothing was fitted to them. With earlier builds and no larger supercell, a blind test passed our mark on 28 levels of Ti to Cu, nearly all in tetrahedral semiconductors, whose depths were 0.18 eV from measured ones on average (21% of the mean depth), though both in gaps of over 3.5 eV were 0.8 eV too high. Formation energies were checked only for 8 interstitial 3d metals in Si, and were 0.43 eV (16%) from measured ones on average, and mostly too low.", "formation_energies": "They are VASP's, all lowered by 0.03 eV, which is our DFT code's difference from it on single points at a charge of −1, each with its own elements. That is because VASP's PAW files here are lighter."}, "values": {"host_band_gap_in_HSE06_eV": 2.28, "stable_charges": [1, 0, -1], "transition_levels": [{"charges": "+1/0", "above_valence_band_eV": 0.41, "below_conduction_band_eV": 1.88}, {"charges": "0/-1", "above_valence_band_eV": 0.86, "below_conduction_band_eV": 1.42}], "formation_energy_with_fermi_level_at_valence_band_top_eV": {"+2": 1.67, "+1": 1.64, "0": 2.04, "-1": 2.9, "-2": 5.56}, "formation_energy_with_fermi_level_in_mid_gap_eV": 1.76, "growth_for_these_energies": {"favours_the_defect": "most", "chemical_potentials_from_elements_at_0_K_eV": {"Co": -0.53, "Al": -0.98}, "in_equilibrium_with": ["solid CoP from the Materials Project"]}, "unpaired_electrons": {"+1": 1, "0": 2, "-1": 3}}, "bader_charges": {"method": "Bader's partition of r²SCAN's density in our DFT code, on VASP's structures and spins, in units of e. They are usually much smaller than formal charges.", "by_the_cell's_charge": {"+1": {"guest": 0.48, "atom_that_it_replaces": 2.21, "nearest_neighbours": [{"element": "P", "count": 4, "mean_charge": -1.63, "in_the_perfect_crystal": -2.21}]}, "0": {"guest": 0.57, "atom_that_it_replaces": 2.21, "nearest_neighbours": [{"element": "P", "count": 4, "mean_charge": -1.8, "in_the_perfect_crystal": -2.21}]}, "−1": {"guest": 0.63, "atom_that_it_replaces": 2.21, "nearest_neighbours": [{"element": "P", "count": 4, "mean_charge": -1.96, "in_the_perfect_crystal": -2.21}]}}}, "second_code": {"method": "Our DFT code repeated the stable states in r²SCAN as single points on VASP's structures and spins, with its own PAW files and its own energies of the elements. It then searched each for a lower electronic state, with the spin free and the atoms held. The structures, the band edges, any change in a larger supercell and any hydrogen-like estimate are taken from the first calculation, so those aren't checked.", "levels_above_valence_band": {"(+1/0)": {"VASP_eV": 0.41, "dft_eV": 0.39, "difference_as_percent_of_the_gap": -0.5}, "(0/−1)": {"VASP_eV": 0.86, "dft_eV": 0.84, "difference_as_percent_of_the_gap": -0.6}}, "formation_energy_from_the_elements_in_mid_gap": {"VASP_eV": 2.25, "dft_eV": 2.21, "difference_as_percent": -1.4}, "search_by_charge": {"+1": "It found no state more than 0.05 eV lower.", "0": "It found no state more than 0.05 eV lower.", "−1": "It found no state more than 0.05 eV lower."}}}, "HSE06": {"method": {"name": "HSE06 supercell at one k-point, with the atoms relaxed from where r²SCAN left them after a search in PBEsol, and corrected for its size, with r²SCAN's changes of energy in a larger supercell of 128 atoms", "program": "Our DFT code, after the semilocal runs in VASP 6.6.1, with our own scripts for the search, the relaxations and the size correction", "known_error": "As it's run here, against 45 measured levels of 3d metals on a site (19 in Si or Ge), this method was 0.18 eV off on average, or 16% of the gap (101% at worst), where guessing mid-gap is 24% off. Any that it didn't find in the gap (7) count as at its edge. That missed our pass mark, since it often mistook the change from one guest to another. As it's run here, 30 levels of 3d metals were 0.18 eV from measured ones on average, or 21% of their mean depth. Any that it didn't find in the gap (5) count as at its edge. The tests of the method as it's run here weren't blind: the calculation, and our rules for which values count, were refined after results on those cases had been seen, though nothing was fitted to them."}, "values": {"host_band_gap_eV": 2.28, "stable_charges": [1, 0, -1], "transition_levels": [{"charges": "+1/0", "above_valence_band_eV": 0.05, "below_conduction_band_eV": 2.23}, {"charges": "0/-1", "above_valence_band_eV": 0.53, "below_conduction_band_eV": 1.76}], "capture_of_a_carrier": {"charge_before": 0, "captures": "electron", "zero_phonon_line_eV": 1.76, "relaxation_energy_eV": 0.18, "mean_phonon_energy_meV": 45, "huang_rhys_factor": 4.0, "classical_barrier_to_nonradiative_capture_eV": 3.46, "emission_peak_if_radiative_eV": 1.58, "emission_width_at_300_K_eV": 0.25}}}, "DD-RSH-CAM": {"method": {"name": "DD-RSH-CAM supercell at one k-point, with the atoms relaxed from where r²SCAN left them after a search in PBEsol, and corrected for its size, with r²SCAN's changes of energy in a larger supercell of 128 atoms", "program": "Our DFT code, after the semilocal runs in VASP 6.6.1, with our own scripts for the search, the relaxations and the size correction", "known_error": "As it's run here, against 42 measured levels of 3d metals on a site (19 in Si or Ge), this method was 0.23 eV off on average, or 19% of the gap (89% at worst), where guessing mid-gap is 24% off. Any that it didn't find in the gap (7) count as at its edge. That missed our pass mark, since it often mistook the change from one guest to another. It gave no value for 3 more. As it's run here, 27 levels of 3d metals were 0.44 eV from measured ones on average, or 51% of their mean depth. We count that as a miss. Any that it didn't find in the gap (7) count as at its edge. It gave no value for 3 more, which may be the harder ones. The tests of the method as it's run here weren't blind: the calculation, and our rules for which values count, were refined after results on those cases had been seen, though nothing was fitted to them."}, "values": {"stable_charges": null, "transition_levels": null}}}, "formation_energy_from_the_elements_in_mid_gap": {"about": "The guest comes from its element at 0 K, and any atom that it replaces returns to its own, so no compound limits their chemical potentials. The Fermi level is in the middle of HSE06's gap, and each method has its own lowest charge there. The elements have r²SCAN's structures and magnetic orders in each method, but for weak moments and moves worth under 0.05 eV, and any change that r²SCAN found in a larger supercell is added in each. Unless it's noted otherwise, the r²SCAN and rev-vdW-DF2 values are VASP's, shifted by our DFT code's difference from it on single points in r²SCAN. The HSE06 value comes from the same code and supercells as its levels, with no dispersion forces. The rev-vdW-DF2 value comes from single points in VASP on r²SCAN's structures and spins, at each charge within 0.5 eV of the lowest in r²SCAN. HSE06's and rev-vdW-DF2's formation energies haven't been checked against measurements. HSE06's value rests on elemental Co, and a hybrid is poorly suited to a magnetic metal.", "r²SCAN": {"program": "VASP, shifted towards our DFT code", "charge": -1, "energy_eV": 2.21}, "HSE06": {"program": "our DFT code", "charge": -1, "energy_eV": 1.45, "by_charge_with_fermi_level_at_valence_band_top_eV": {"+1": 2.01, "0": 2.06, "−1": 2.59}}, "rev-vdW-DF2": {"program": "VASP, shifted towards our DFT code", "charge": -1, "energy_eV": 2.54}, "agreement": {"on_the_sign": "they agree", "spread_eV": 1.09, "spread_as_percent_of_the_mean_size": 53}}, "explaining_quantities": {"about": "These are for the first supercell, and the charges that came out stable, except those whose energy is only an estimate. Each functional relaxes from the last one's structure, and stops once it's predicted to gain under 8 meV more (16 in r²SCAN, after its first step), so distances may be a few hundredths of an Å off its own minimum, or still the last one's. One k-point can split bonds that should be equal, by as much as 6% for a soft centre in a narrow gap, and so a splitting of that size doesn't show a real distortion. A guest's move off its site may be false too. Orbitals are Kohn–Sham ones at the supercell's one k-point, which misses the band edges, and count from that functional's own valence-band top with no correction for the cell's charge, so they aren't transition levels. The nearest atoms needn't all be bonded.", "host_band_edges_on_r²SCAN's_structure_with_the_mean_potentials_aligned": {"r²SCAN": {"valence_band_top_eV": 0.0, "conduction_band_bottom_eV": 1.93}, "HSE06": {"valence_band_top_eV": -0.3, "conduction_band_bottom_eV": 1.98}}, "host_static_permittivity_in_r²SCAN_principal_values": [9.5, 9.5, 9.5], "r²SCAN": {"moments_and_shares": "within VASP's atomic spheres", "nearest_atoms_of_the_replaced_atom_Å": {"P": [2.37, 2.37, 2.37, 2.37]}, "by_charge": {"+1": {"nearest_atoms_Å": {"P": [2.23, 2.23, 2.24, 2.24]}, "guest_off_its_site_Å": 0.03, "largest_move_of_a_host_atom_Å": 0.16, "the_cell's_moment_μB": 1, "moment_on_the_guest_μB": 1.07, "highest_filled_orbital": {"eV": -0.12, "percent_on_the_guest": 37}, "lowest_empty_orbital": {"eV": 0.46, "percent_on_the_guest": 49}}, "0": {"nearest_atoms_Å": {"P": [2.27, 2.27, 2.28, 2.28]}, "guest_off_its_site_Å": 0.01, "largest_move_of_a_host_atom_Å": 0.12, "the_cell's_moment_μB": 2, "moment_on_the_guest_μB": 1.8, "highest_filled_orbital": {"eV": 0.18, "percent_on_the_guest": 36}, "lowest_empty_orbital": {"eV": 0.59, "percent_on_the_guest": 37}}, "-1": {"nearest_atoms_Å": {"P": [2.31, 2.31, 2.31, 2.31]}, "guest_off_its_site_Å": 0.02, "largest_move_of_a_host_atom_Å": 0.08, "the_cell's_moment_μB": 3, "moment_on_the_guest_μB": 2.21, "highest_filled_orbital": {"eV": 0.49, "percent_on_the_guest": 32}, "lowest_empty_orbital": {"eV": 2.03, "percent_on_the_guest": 84}}}}, "HSE06": {"moments_and_shares": "Hirshfeld's and Voronoi's, in our DFT code", "nearest_atoms_of_the_replaced_atom_Å": {"P": [2.37, 2.37, 2.37, 2.37]}, "by_charge": {"+1": {"nearest_atoms_Å": {"P": [2.32, 2.34, 2.36, 2.36]}, "guest_off_its_site_Å": 0.01, "largest_move_of_a_host_atom_Å": 0.07, "the_cell's_moment_μB": 1, "moment_on_the_guest_μB": 2.13, "highest_filled_orbital": {"eV": -0.18, "percent_on_the_guest": 2}, "lowest_empty_orbital": {"eV": 0.4, "percent_on_the_guest": 14}}, "0": {"nearest_atoms_Å": {"P": [2.34, 2.34, 2.35, 2.35]}, "guest_off_its_site_Å": 0.01, "largest_move_of_a_host_atom_Å": 0.06, "the_cell's_moment_μB": 2, "moment_on_the_guest_μB": 2.31, "highest_filled_orbital": {"eV": -0.05, "percent_on_the_guest": 12}, "lowest_empty_orbital": {"eV": 0.7, "percent_on_the_guest": 13}}, "-1": {"nearest_atoms_Å": {"P": [2.34, 2.34, 2.35, 2.35]}, "guest_off_its_site_Å": 0.02, "largest_move_of_a_host_atom_Å": 0.04, "the_cell's_moment_μB": 3, "moment_on_the_guest_μB": 2.5, "highest_filled_orbital": {"eV": 0.25, "percent_on_the_guest": 10}, "lowest_empty_orbital": {"eV": 2.81, "percent_on_the_guest": 23}}}}, "DD-RSH-CAM": {"moments_and_shares": "Hirshfeld's and Voronoi's, in our DFT code", "nearest_atoms_of_the_replaced_atom_Å": {"P": [2.37, 2.37, 2.37, 2.37]}, "by_charge": {"+1": {"is_settled": false, "nearest_atoms_Å": {"P": [2.4, 2.43, 2.47, 2.47]}, "guest_off_its_site_Å": 0.01, "largest_move_of_a_host_atom_Å": 0.09, "the_cell's_moment_μB": 1, "moment_on_the_guest_μB": 2.6, "highest_filled_orbital": {"eV": -0.17, "percent_on_the_guest": 1}, "lowest_empty_orbital": {"eV": 0.55, "percent_on_the_guest": 10}}, "0": {"is_settled": false, "nearest_atoms_Å": {"P": [2.39, 2.39, 2.44, 2.44]}, "guest_off_its_site_Å": 0.01, "largest_move_of_a_host_atom_Å": 0.07, "the_cell's_moment_μB": 2, "moment_on_the_guest_μB": 2.7, "highest_filled_orbital": {"eV": -0.1, "percent_on_the_guest": 9}, "lowest_empty_orbital": {"eV": 0.84, "percent_on_the_guest": 8}}, "-1": {"is_settled": false, "nearest_atoms_Å": {"P": [2.4, 2.4, 2.41, 2.41]}, "guest_off_its_site_Å": 0.0, "largest_move_of_a_host_atom_Å": 0.03, "the_cell's_moment_μB": 3, "moment_on_the_guest_μB": 2.78, "highest_filled_orbital": {"eV": 0.15, "percent_on_the_guest": 6}, "lowest_empty_orbital": {"eV": 3.13, "percent_on_the_guest": 3}}}}}, "structure": {"host": {"relaxed_in": "r²SCAN", "relaxed_by": "our DFT code", "cell": {"a": 5.478}, "sites": [["Al", "4a", 0, 0, 0], ["P", "4c", 0.25, 0.25, 0.25]], "starting_structure": "a measured one from the Crystallography Open Database"}, "defect_in_r²SCAN": {"supercell_vectors_Å": [[-8.218, 0.0, 8.218], [0.0, 8.218, 8.218], [-8.218, 8.218, 0.0]], "the_16_nearest_atoms_from_the_guest_by_charge_Å": {"+1": [["P", 1.33, 1.2, 1.33], ["P", -1.33, 1.21, -1.33], ["P", -1.28, -1.3, 1.29], ["P", 1.29, -1.3, -1.28], ["Al", 2.73, 2.68, -0.02], ["Al", -2.74, 2.68, 0.01], ["Al", -0.02, 2.68, 2.74], ["Al", 0.0, 2.68, -2.74], ["Al", 2.73, 0.03, -2.74], ["Al", -2.73, -2.74, -0.04], ["Al", -2.74, 0.03, 2.74], ["Al", -0.04, -2.74, -2.74], ["Al", 2.74, -2.74, 0.04], ["Al", 0.03, -2.74, 2.74], ["Al", -2.76, -0.04, -2.76], ["Al", 2.76, -0.05, 2.77]], "0": [["P", 1.27, -1.36, -1.29], ["P", -1.29, -1.36, 1.28], ["P", 1.31, 1.32, 1.32], ["P", -1.32, 1.32, -1.32], ["Al", 2.69, 0.03, -2.71], ["Al", -2.7, 0.03, 2.7], ["Al", 2.72, 0.02, 2.72], ["Al", -2.72, 0.02, -2.73], ["Al", 2.71, 2.74, 0.0], ["Al", -2.72, 2.74, -0.01], ["Al", 0.01, 2.74, 2.72], ["Al", -0.02, 2.74, -2.72], ["Al", 2.72, -2.74, 0.02], ["Al", -2.73, -2.74, -0.03], ["Al", 0.02, -2.75, 2.73], ["Al", -0.03, -2.75, -2.74]], "-1": [["P", 1.34, -1.32, -1.34], ["P", -1.34, -1.32, 1.33], ["P", 1.33, 1.35, 1.33], ["P", -1.33, 1.35, -1.33], ["Al", 2.72, -2.71, -0.02], ["Al", -0.02, -2.71, 2.72], ["Al", 0.02, -2.7, -2.73], ["Al", 2.72, 0.04, 2.72], ["Al", -2.73, -2.7, 0.02], ["Al", -2.72, 0.04, -2.72], ["Al", -2.72, 0.0, 2.72], ["Al", 2.72, 0.0, -2.72], ["Al", 0.01, 2.73, 2.71], ["Al", -0.02, 2.73, -2.72], ["Al", 2.71, 2.73, 0.01], ["Al", -2.72, 2.73, -0.02]]}}}, "notes": {"on all the methods": ["Charges from +2 to −4 were calculated, in a supercell of 54 atoms whose images lie 11.6 Å apart. There, at one mean-value k-point, away from Γ, VASP relaxed 54 defect structures with PBEsol, and then, with r²SCAN, the best at each charge that the defect held. A relaxation stops, often at its first step in the second functional, once it is predicted to gain under 4 meV more in the first or 8 meV in the second (16 after its first step), and that gain is counted. One that runs out of steps may have up to 50 meV left. The size correction (after Kumagai and Oba) uses a static permittivity of 9.5. Of the structures in PBEsol, 20 began from random distortions, at charges of +2, +1, 0, −1 and −2. Where PBEsol left other forms near the best there, the lowest few were relaxed in r²SCAN too. That stage found no clearly lower state that is counted.", "An electron that might trap itself beside it wasn't sought.", "Every value leaves out spin–orbit coupling, which in r²SCAN narrows the host's gap by 0.02 eV (1%).", "The host was relaxed with its symmetry kept. On a coarser k-mesh that both codes took, VASP's gap with the supercell's PAW files differs from our DFT code's in HSE06 by +0.004 eV (+0.2%), and in DD-RSH-CAM by +0.014 eV (+0.6%).", "DD-RSH-CAM's share of exact exchange comes from the electronic permittivity in r²SCAN, and wasn't made self-consistent. Fitted to the screening in the random-phase approximation on r²SCAN's bands, its inverse range is 1.23 Å⁻¹.", "The search can still miss a lower structure. In 91 settled defects of a random sample, twelve further random starting structures at each charge that they held lowered the least energy at some Fermi level by over 0.1 eV in 11, in r²SCAN's first supercell. The median of those falls was 0.4 eV (17% of the gap), and the largest 1.9 eV. Counting unstable charges too, 27 of 424 states fell by over 0.1 eV. This record's values include no such further random structures.", "To scale any error here, 0.1 eV is 4.4% of this crystal's gap in HSE06. The tests and other runs of ours that the methods' notes cite mostly used earlier builds of the programs."], "on r²SCAN": ["Aligned by the mean electrostatic potential, HSE06's valence-band top lies 0.30 eV below r²SCAN's, and its conduction-band bottom 0.05 eV above r²SCAN's, whose gap is 1.93 eV with the supercell's settings. Unless it is said below, a deep level stays put while those edges move, so its depth changes by that edge's shift.", "With r²SCAN, VASP also relaxed the states that are stable or nearly so in a larger supercell, of 128 atoms whose images lie 15.5 Å apart, and corrected them likewise. That changed their energies by −0.09 eV at +2, +0.05 eV at +1, +0.09 eV at 0 and 0.00 eV at −1. The results include those changes, while the structures and the relaxation that follows a capture are the first cell's. Any other charge takes the change of the nearest one that was repeated. Counting from the valence-band top, the first cell alone gave (+1/0) at 0.37 eV; (0/−1) at 0.95 eV.", "At a charge of 0, with two unpaired electrons and 88% of the atoms' spin on one Co, it has 4 P at 2.27 Å, where Al had 4 P at 2.37 Å. At a charge of −1, with three unpaired electrons and 90% of the atoms' spin on one Co, it has 4 P at 2.31 Å, where Al had 4 P at 2.37 Å. At a charge of +1, with one unpaired electron and 83% of the atoms' spin on one Co, it has 4 P at 2.23 Å, where Al had 4 P at 2.37 Å.", "Of that relaxation, 0.05 eV is the correction for the cell's size, mostly for the ions' polarisation beyond it. The motion and its forces are only those within the cell. By the forces that set off that motion, the phonons' mean energy is 45 meV, and so the Huang–Rhys factor is 5.5. That makes the band 0.25 eV wide at half its height in the cold, and 0.30 eV at 300 K. The two states' parabolas cross 1.4 eV up, which is the classical barrier to capture without light. Any error in HSE06's gap passes into these energies. Stiff modes rule the phonons' mean energy, so the Huang–Rhys factor is a lower bound. This isn't the light of a transition within Co's own d or f shells, which wasn't calculated. In our tests of an earlier version of this method in GaN, emission peaks were 0.15 to 0.9 eV too low, or 4 to 26% of its gap.", "Where Co has a partly filled d or f shell, its levels are less sure, since r²SCAN misplaces such a shell.", "With the Fermi level at the valence-band top, the formation energy is 13.44 eV at a charge of −4. By these runs that charge is never stable, and in a larger cell the defect may not keep it.", "The chemical potentials rest on energies at 0 K in r²SCAN, by our DFT code, of the elements, the host and any competing phases, each relaxed within its symmetry and searched for lower magnetic states in small cells. Those phases were picked from lists of known and predicted crystals by earlier calculations and learned potentials' estimates, so one may have been missed. Unmeasured cells that seem to be only the host with a little of the guest weren't counted.", "The formation energy depends only on the difference between the two chemical potentials, and other pairs may give the same.", "Only the nearest neighbours are listed, so longer bonds may be left out."], "on HSE06": ["Our DFT code then relaxed the perfect cell and seven of the defect's structures in HSE06, on the same lattice. The perfect cell's atoms hardly moved. The valence-band top is the perfect cell's highest level, moved by HSE06's step from its k-point to the true top, and the gap of 2.3 eV is HSE06's by our DFT code.", "At each structure's end our DFT code searched for a lower electronic state, with the net spin free. The atoms were held in that search, so it can miss a state that is lower only once they have moved. At a charge of +2 the state that counts is that search's, with opposed moments and no net spin, and lies 0.33 eV below the state with no net spin from which the search began, which is part of its gain on relaxing. At a charge of −4 it found a state 0.69 eV lower, with a net moment of 0.0 μB, which isn't counted, since a carrier is in a band or a wide orbital there, which gains too much by exchange with itself in so small a cell.", "With r²SCAN, VASP also relaxed the states that are stable or nearly so in a larger supercell, of 128 atoms whose images lie 15.5 Å apart, and corrected them likewise. That changed their energies by −0.09 eV at +2, +0.05 eV at +1, +0.09 eV at 0 and 0.00 eV at −1. HSE06 wasn't run in that cell, and its energies at those charges are given the same changes. Any other charge takes the change of the nearest one that was repeated.", "As the Fermi level rises through the gap, the defect's charge goes from +1 to 0, then −1. (+1/0) lies 0.05 eV above the valence-band top and 2.23 eV below the conduction-band bottom. (0/−1) lies 0.53 eV above the valence-band top and 1.76 eV below the conduction-band bottom.", "Counting from the valence-band top, the study from r²SCAN's energies, in the same gap, has (+1/0) at 0.40 eV; (0/−1) at 0.86 eV.", "At a charge of 0, with two unpaired electrons and 79% of the atoms' spin on one Co, it has 4 P at 2.35 Å, where Al had 4 P at 2.37 Å. At a charge of +1, with one unpaired electron and 65% of the atoms' spin on one Co, it has 4 P at 2.32 to 2.36 Å, where Al had 4 P at 2.37 Å. At a charge of −1, with three unpaired electrons and 83% of the atoms' spin on one Co, it has 4 P at 2.35 Å, where Al had 4 P at 2.37 Å.", "The defect's own relaxation in HSE06 gained 0.33 eV at +2, 0.17 eV at +1, 0.09 eV at 0, 0.04 eV at −1, 0.05 eV at −2 and 0.01 eV at −4.", "At a charge of 0 the defect can capture an electron from the conduction-band bottom, which frees 1.76 eV. The atoms then move, by 1.0 amu^½ Å in mass-weighted distance, and give 0.18 eV to phonons, so the emission peaks at 1.58 eV. Of that relaxation, 0.05 eV is the correction for the cell's size, mostly for the ions' polarisation beyond it. The motion and its forces are only those within the cell. By the forces that set off that motion, the phonons' mean energy is 45 meV, and so the Huang–Rhys factor is 4.0. That makes the band 0.21 eV wide at half its height in the cold, and 0.25 eV at 300 K. The two states' parabolas cross 3.5 eV up, which is the classical barrier to capture without light. Any error in HSE06's gap passes into these energies. Stiff modes rule the phonons' mean energy, so the Huang–Rhys factor is a lower bound. This isn't the light of a transition within Co's own d or f shells, which wasn't calculated. This hybrid's light, as it's calculated here, wasn't checked against measurement.", "Where Co has a partly filled d or f shell, its levels are less sure, since its starting structures and spins come from semilocal functionals, and a hybrid too can misplace such a shell.", "The level (+1/0) lies so near the valence-band top that the charge +1 may not be stable.", "Only the nearest neighbours are listed, so longer bonds may be left out."], "on DD-RSH-CAM": ["Our DFT code then relaxed the perfect cell and seven of the defect's structures in DD-RSH-CAM, on the same lattice. The perfect cell's atoms hardly moved. The valence-band top is the perfect cell's highest level, moved by DD-RSH-CAM's step from its k-point to the true top, and the gap of 2.5 eV is DD-RSH-CAM's by our DFT code. DD-RSH-CAM's share of exact exchange falls from 100% at short range to 14% at long range, which is the inverse of the crystal's electronic permittivity, and is half way between at 0.4 Å.", "At each structure's end our DFT code searched for a lower electronic state, with the net spin free. The atoms were held in that search, so it can miss a state that is lower only once they have moved. At a charge of +2 it found a state 2.56 eV lower, with a net moment of 2.0 μB, which isn't counted, since a carrier is in a band or a wide orbital there, which gains too much by exchange with itself in so small a cell. At a charge of +1 that search, which begins afresh, ended 0.21 eV higher, so it says little of the state that counts.", "With r²SCAN, VASP also relaxed the states that are stable or nearly so in a larger supercell, of 128 atoms whose images lie 15.5 Å apart, and corrected them likewise. That changed their energies by −0.09 eV at +2, +0.05 eV at +1, +0.09 eV at 0 and 0.00 eV at −1. DD-RSH-CAM wasn't run in that cell, and its energies at those charges are given the same changes. Any other charge takes the change of the nearest one that was repeated.", "Its levels in DD-RSH-CAM aren't settled, since at a charge of +1 and 0 a carrier has a wide orbital, which in so small a cell gains up to 0.2 eV too much by exchange with itself.", "Counting from the valence-band top, the study from r²SCAN's energies, in HSE06's gap of 2.3 eV, has (+1/0) at 0.40 eV; (0/−1) at 0.86 eV.", "These further numbers aren't settled. By DD-RSH-CAM's own states, at +2, +1, 0, −1, −2 and −4, (+1/0) lies 0.11 eV above the valence-band top, and (0/−1) lies 0.55 eV above the valence-band top. The energy of so spread a hole depends on the cell. At its one k-point, the perfect crystal's highest filled level lies 0.12 eV below the valence-band top, and the hole gains up to 0.24 eV by exchange with itself."]}, "run_times": ["HSE06 single point, with a search for lower states, in our DFT code, 2 runs (54 atoms): 108 to 384 s each on 8 vCPUs (AMD EPYC, Intel Xeon).", "HSE06 relaxation, with a search for lower states, in our DFT code, 8 runs (54 atoms): 38 to 1,390 s each on 8 vCPUs (AMD EPYC, Intel Xeon).", "HSE06 band edges of the host in our DFT code (2 atoms): 19 s on 16 vCPUs (Intel Xeon).", "DD-RSH-CAM single point, with a search for lower states, in our DFT code (54 atoms): 143 s on 8 vCPUs (AMD EPYC).", "DD-RSH-CAM relaxation, with a search for lower states, in our DFT code, 8 runs (54 atoms): 225 to 4,992 s each on 8 vCPUs (AMD EPYC, Intel Xeon).", "DD-RSH-CAM band edges of the host in our DFT code (2 atoms): 33 s on 16 vCPUs (Intel Xeon).", "HSE06 single point of a reference in our DFT code, 2 runs (1 to 2 atoms): 7 to 239 s each on 8 vCPUs (AMD EPYC).", "r²SCAN single point, with a search for lower states, in our DFT code, 4 runs (54 atoms): 48 to 141 s each on 8 vCPUs (AMD EPYC, Intel Xeon).", "r²SCAN single point of a reference in our DFT code, 2 runs (1 to 2 atoms): 3 to 28 s each on 8 vCPUs (AMD EPYC)."]}